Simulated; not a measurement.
{"title": "A matched pair for the selective deposition of Mo: Mo(CO)₆, with PhSH as the inhibitor, on Mo(110) and on SiO₂", "precursor": "Mo(CO)₆ [hexacarbonylmolybdenum]", "inhibitor": "PhSH [benzenethiol]", "co-reactant": "H₂ [hydrogen]", "series": ["Selective deposition: Mo(CO)₆ [hexacarbonylmolybdenum], after each inhibitor, on two surfaces. The first is bare Mo(110), and the second is amorphous SiO₂ with 4.1 OH per nm²"], "method": "Plane-wave PAW DFT, on periodic slabs. Learned potentials quenched any glass and proposed the poses and paths, and r²SCAN+rVV10 refined the lowest, so it gives the structures, bond lengths and charges. The other functionals' energies are single points on those structures, with hybrids only where the slab has a gap. A lower pose or path may exist, and only a few sorts of first reaction were searched. On a layer those were up to three sorts at what is left of the surface, and one attack on the inhibitor.", "known_errors": "Such calculations failed our test of whether they predict a measured selectivity. A kinetic rule, which we fixed beforehand, turned their energies into a call of growth on one surface, on the other, or with no selectivity. It was right for 22 of 50 published cases (44%), where always saying “no selectivity” is right for 25. Of the 25 selective cases it got 6 and had 3 backwards, and it called 9 of the other 25 selective. Where all the functionals agreed it was right for 19 of 38. On 24 further cases it got 11, as does that same guess. This tests the slabs, the energies and that rule together, and says nothing of any one energy's accuracy. The simpler comparisons of rates that are given here weren't tested themselves, and neither they nor the methods' agreement should be read as a forecast of whether or where a film grows. Each surface is one small, ideal patch, which is taken to stay as it is. A rate is that of the most reactive site that was found, however scarce, so a face with few such sites can seem as reactive as one with many. Steps, grain boundaries, dirt, later reactions, the precursor's decomposition in the gas and the growth of nuclei are left out, so a ratio of first steps' rates isn't a film's selectivity. This method's transition states missed our check against measurements: r²SCAN+rVV10 put 18 of 19, mostly of small molecules on silicon and metals, lower against the gas than experiments do, and was off by 0.38 eV on average (76% of their mean size, or 3.7 decades in a rate at 250 °C), and rev-vdW-DF2 by 0.30 eV (59%). A second check judged r²SCAN+rVV10's mean errors by pass marks that we fixed beforehand. Its measurements are mostly of small molecules, and its desorptions mostly of weakly bound ones, near 200 K. The 55 free-energy barriers to desorption from metals were 22% off, mostly too high, which passes, but is no better than guessing one value for all (rev-vdW-DF2 was 30% off, mostly too low, and misses). Without Au and Ag r²SCAN+rVV10's error is 32%, which would miss. The 31 on bare oxides and graphite were 18% off, which passes (rev-vdW-DF2 was 29% off, and misses). The 20 prefactors of desorption were 1.5 decades off, mostly too high, which only just passes, but is no better than guessing one value for all. The 16 free-energy barriers to a first reaction on metals were 26% off, mostly too low, which misses (rev-vdW-DF2 was 26% off, mostly too low, and misses). The 14 free-energy barriers to a layer's decomposition on metals were 51% off, mostly too high, which misses, and is no better than guessing one value for all (rev-vdW-DF2 was 50% off, and misses). The worst was four times too high, in a perfect layer that left its fragments no free site, and 3 more layers gave no value. The 10 chances that a precursor reacts at a collision were 4.2 decades off, too high in 8, which misses, and is no better than guessing one value for all (rev-vdW-DF2 was 4.0 decades off, too high in 8, and misses). About half of those references are our estimates from the dose that saturates a face, whereas the calculation is for its best site. The 12 chances that H₂ or CH₄ reacts at a collision with a metal were 1.6 decades off, too high in 12, which passes (rev-vdW-DF2 was 1.0 decades off, too high in 10, and passes). The 43 full layers' densities were 27% off, which misses. On metals the outcome was right for 42 of 43 molecules that react on heating, and 18 of 27 that leave whole, which misses. Another 5 of its slowest cases hadn't ended. No rate was checked for a precursor of Mo, Ru or Hf, on a native oxide, or for any precursor on a layer. The SiO₂ slab isn't in its lowest form. The values here count from the slab as it was prepared, unless they say otherwise.", "definitions": "Energies are electronic ones, in eV, with no zero-point term. A binding energy, a top and a reaction energy count from the surface and the molecule apart, and are negative where they lie lower. A reaction's top is its highest saddle, or what stands in for one, and its products may lie higher still. Its barrier is that top above the whole molecule's bound state, as it's given. No barrier was searched between that state and the gas or a path's start, so the desorption barrier is taken as the binding's size. A reaction's values are those of the site where its path was followed, and its product may lie lower at another. A table of the fastest reaction's rates takes each method's own fastest at each temperature. But on a layer each reaction's way in from the gas was followed too, and gives the top where it's the harder step. A layer's loss counts from the intact layer, with any co-reactant apart. It's that of one of the better-held molecules, so a weaker one may go sooner, and the last ones later. A method that has no value for it is given r²SCAN+rVV10's in the fates. Those and the uptakes are a freshly dosed layer's, before any co-reactant. A star marks what is bound to the surface, and ·H a molecule or ligand that has taken up a hydrogen.", "rates": {"about": "Rates are by transition-state theory, from each named method's energies on r²SCAN+rVV10's structures, with a value for each temperature. The spread is the range of the methods' logarithms. rev-vdW-DF2 and optB88-vdW are close kin, so their agreement shows little. Gases are ideal, with their translation, rigid rotation, symmetry number and spin. Calculated vibrations are r²SCAN+rVV10's harmonic ones, of the whole molecule and of the surface's light atoms that it engages. A small imaginary one counts as real, and any under 50 cm⁻¹ is raised to that. Estimated vibrations come from a rule of ours, which turns a gas's rigid motions into soft vibrations and is fitted to calculated ones, so their prefactors are only typical ones. On 919 calculated states, most of them outside that fit, it misses the free energy's thermal part by 12% on average (about 13-fold in a rate at 280 °C), and by far more with bulky ligands, so it's shifted to match a like calculated state where there is one. For a bulky precursor that is bonded or reacting on an insulator's layer, that shift instead comes from fits of ours to how tightly its structure is held, made on about 4,000 calculated states. With each face left out in turn, they miss those states' thermal part by 5% on average (about threefold in a rate at 250 °C). They're less sure in the most crowded states, and at a top that is no saddle. On a conductor's layer the same fits are used, and are less sure, since they were made on insulators. They're corrected there by half of their mean miss on the clean face, for that precursor or else for others. Every site is taken to cover 0.2 nm², to match the calculated one, to ignore its neighbours and to trap each molecule that strikes it while it's empty. Desorption follows from that by detailed balance. “At once” marks a constant over kT/h, about 10¹³ s⁻¹, where this theory fails and no spread is given. A reaction's rate is how fast an unreacted site is converted for good, if that were its only reaction. A product can fall back until its by-product leaves, or until a further step uses it up, which is assumed to take a second. Only the time that a site spends unreacted is counted, so a rate can exceed that step's. A reaction with no barrier, whose product lies below the bound molecule, is taken straight from the gas, with no wait as that molecule, so its rate is an upper limit. A layer's group that leaves as a molecule counts as lost only once it's in the gas. An H atom that splits off an arriving molecule on a metal is assumed not to return. The rate includes the wait for a molecule, so it can't exceed the collisions, and methods that all reach that limit may still differ on the barrier. Tunnelling, other conformers and a weakly bound molecule's free gliding are left out, so the spread isn't the whole error. These are single steps on an ideal face, and not rates of growth.", "celsius": [150, 250, 350], "pressures_Pa": {"precursor": 10, "inhibitor": 100, "co-reactant": 100}}, "surfaces": {"Mo(110)": {"is": "bare Mo(110)", "work_function_eV": {"r²SCAN+rVV10": 4.74}}, "SiO₂": {"is": "amorphous SiO₂ with 4.1 OH per nm²", "note": "This is one patch of 1.5 nm² of one glass, whose sites differ from each other and from other patches'. It has strained small rings, and hollows about 5 Å deep.", "slab's_band_edges_from_the_vacuum_eV": {"r²SCAN+rVV10": {"highest_filled": -8.15, "lowest_empty": -1.93}, "HSE06-D3(BJ)": {"highest_filled": -9.09, "lowest_empty": -1.75}}}}, "precursor_on_the_clean_surfaces": {"Mo(110)": {"cell": "1.12 nm², 64 atoms before the gas, 3×3 k-points and 540 eV", "doubts": ["Some of these results are doubtful; see the notes after them."], "whole_molecule": {"held_by": "9 bonds between its C and the face's Mo, 4 bonds between its Mo and the face's Mo and 5 bonds between its O and the face's Mo", "shortest_distances_Å": {"its C to the face's Mo": 2.02, "its Mo to the face's Mo": 2.69, "its O to the face's Mo": 2.12}, "its_most_stretched_bond": "Mo–C, by 22%", "bader_charge_of_the_bound_molecule_e": -3.18, "binding_energy_eV": {"r²SCAN+rVV10": -5.35, "rev-vdW-DF2": -4.77, "optB88-vdW": -4.51, "spread": "0.84 eV (16%)"}, "vibrations": "calculated", "desorption": {"log10_prefactor_per_second_at_250_C": 20.0, "log10_rate_constant_per_second": {"r²SCAN+rVV10": [-44.3, -32.0, -23.7], "rev-vdW-DF2": [-37.4, -26.4, -19.0], "optB88-vdW": [-34.3, -23.9, -16.9], "spread": [10.0, 8.1, 6.8]}}}, "fastest_reaction_by_r²SCAN+rVV10_at_250_C": {"equation": "Mo(CO)₆ → Mo(CO)₅* + CO*", "doubts": ["Some of these results are doubtful; see the notes after them."], "sort": "scission of its Mo–CO bond", "lengths_at_its_top_Å": {"Mo–C, parting": 2.7}, "bader_charge_of_the_gas's_atoms_at_its_end_e": -3.06, "barrier_eV": {"r²SCAN+rVV10": 0.04, "rev-vdW-DF2": 0.15, "optB88-vdW": 0.19, "spread": "0.15 eV"}, "top_eV": {"r²SCAN+rVV10": -5.31, "rev-vdW-DF2": -4.62, "optB88-vdW": -4.32, "spread": "0.99 eV (19%)"}, "reaction_energy_eV": {"r²SCAN+rVV10": -5.92, "rev-vdW-DF2": -5.3, "optB88-vdW": -5.03, "spread": "0.89 eV (15%)"}, "vibrations": "calculated", "log10_prefactor_per_second_at_250_C": 12.5, "notes_on_the_results": {"doubts": ["One of its bonds parts where no saddle was located, so its saddle is that of another stage.", "Its reaction energy is that of a lower form of the product, to which no way was calculated."]}}, "log10_rate_of_the_fastest_reaction_per_site_per_second": {"r²SCAN+rVV10": [4.2, 4.1, 4.1], "rev-vdW-DF2": [4.2, 4.1, 4.1], "optB88-vdW": [4.2, 4.1, 4.1], "spread": [0.0, 0.0, 0.0]}, "notes_on_the_results": {"doubts": ["The bound molecule has a bond far longer than in the gas (Mo–C, by 22%), so it's only loosely called whole."]}}, "SiO₂": {"cell": "1.45 nm², 101 atoms before the gas, 1×1 k-points and 540 eV", "whole_molecule": {"held_by": "2 hydrogen bonds between its O and the face's H", "shortest_distances_Å": {"its O to the face's H": 1.9}, "bader_charge_of_the_bound_molecule_e": 0.0, "binding_energy_eV": {"r²SCAN+rVV10": -0.76, "rev-vdW-DF2": -0.64, "optB88-vdW": -0.95, "HSE06-D3(BJ)": -0.89, "ωB97M-V": -0.78, "spread": "0.31 eV (41%)"}, "vibrations": "calculated", "desorption": {"log10_prefactor_per_second_at_250_C": 17.6, "log10_rate_constant_per_second": {"r²SCAN+rVV10": [9.9, 11.4, 12.3], "rev-vdW-DF2": [11.3, 12.5, "at once"], "optB88-vdW": [7.5, 9.5, 10.8], "HSE06-D3(BJ)": [8.3, 10.1, 11.3], "ωB97M-V": [9.6, 11.1, 12.2], "spread": [3.8, 3.0, null]}}}, "fastest_reaction_by_r²SCAN+rVV10_at_250_C": {"equation": "Mo(CO)₆ → Mo(CO)₅* + CO", "sort": "loss of its CO to the gas", "lengths_at_its_top_Å": {"Mo–C, parting": 3.02, "Mo–O, forming": 2.88}, "barrier_eV": {"r²SCAN+rVV10": 1.13, "rev-vdW-DF2": 1.16, "optB88-vdW": 1.09, "HSE06-D3(BJ)": 1.14, "ωB97M-V": 0.99, "spread": "0.17 eV (15%)"}, "top_eV": {"r²SCAN+rVV10": 0.37, "rev-vdW-DF2": 0.52, "optB88-vdW": 0.14, "HSE06-D3(BJ)": 0.25, "ωB97M-V": 0.22, "spread": "0.38 eV (103%)"}, "reaction_energy_with_the_by_product_in_the_gas_eV": {"r²SCAN+rVV10": 0.25, "rev-vdW-DF2": 0.41, "optB88-vdW": 0.06, "HSE06-D3(BJ)": 0.16, "ωB97M-V": 0.05, "spread": "0.36 eV (144%)"}, "desorption_barrier_of_the_by_product_eV": {"r²SCAN+rVV10": 0.11, "rev-vdW-DF2": 0.09, "optB88-vdW": 0.14, "HSE06-D3(BJ)": 0.12, "ωB97M-V": 0.11, "spread": "0.05 eV (45%)"}, "vibrations": "calculated", "log10_prefactor_per_second_at_250_C": 13.3}, "log10_rate_of_the_fastest_reaction_per_site_per_second": {"r²SCAN+rVV10": [-5.7, -4.7, -4.0], "rev-vdW-DF2": [-7.4, -6.1, -5.2], "optB88-vdW": [-2.9, -2.5, -2.1], "HSE06-D3(BJ)": [-4.2, -3.5, -3.0], "ωB97M-V": [-3.8, -3.2, -2.7], "spread": [4.5, 3.6, 3.1]}}}, "inhibitor_on_the_clean_surfaces": {"Mo(110)": {"cell": "1.12 nm², 64 atoms before the gas, 3×3 k-points and 510 eV", "whole_molecule": {"held_by": "3 bonds between its S and the face's Mo and 9 bonds between its C and the face's Mo", "shortest_distances_Å": {"its S to the face's Mo": 2.43, "its C to the face's Mo": 2.19}, "its_most_stretched_bond": "C–C, by 5%", "bader_charge_of_the_bound_molecule_e": -1.35, "binding_energy_eV": {"r²SCAN+rVV10": -3.8, "rev-vdW-DF2": -3.43, "optB88-vdW": -3.12, "spread": "0.68 eV (18%)"}, "vibrations": "calculated", "desorption": {"log10_prefactor_per_second_at_250_C": 19.8, "log10_rate_constant_per_second": {"r²SCAN+rVV10": [-26.0, -17.2, -11.3], "rev-vdW-DF2": [-21.6, -13.7, -8.3], "optB88-vdW": [-17.9, -10.7, -5.8], "spread": [8.1, 6.5, 5.5]}}}, "fastest_reaction_by_r²SCAN+rVV10_at_250_C": {"equation": "PhSH → SPh* + H*, by S–H scission", "doubts": ["Some of these results are doubtful; see the notes after them."], "sort": "scission of its S–H bond", "bader_charge_of_the_gas's_atoms_at_its_end_e": -1.98, "vibrations": "calculated", "notes_on_the_results": {"doubts": ["No barrier was found on the path to its product, so its rate is an upper limit."]}}, "log10_rate_of_the_fastest_reaction_per_site_per_second": {"r²SCAN+rVV10": [5.4, 5.3, 5.3], "rev-vdW-DF2": [5.4, 5.3, 5.3], "optB88-vdW": [5.4, 5.3, 5.3], "spread": [0.0, 0.0, 0.0]}, "other_reactions": [{"equation": "PhSH → S* + C₆H₅* + H*, in which further bonds part too", "r²SCAN+rVV10": {"top_eV": -3.26}, "notes_on_the_results": {"doubts": ["Bonds other than its own changed too, and the energies include that."]}}]}, "SiO₂": {"cell": "1.45 nm², 101 atoms before the gas, 1×1 k-points and 540 eV", "whole_molecule": {"held_by": "1 hydrogen bond between its S and the face's H and 1 hydrogen bond between its H and the face's O", "shortest_distances_Å": {"its S to the face's H": 2.16, "its H to the face's O": 2.23}, "bader_charge_of_the_bound_molecule_e": 0.07, "binding_energy_eV": {"r²SCAN+rVV10": -0.94, "rev-vdW-DF2": -0.9, "optB88-vdW": -1.17, "HSE06-D3(BJ)": -1.11, "ωB97M-V": -0.98, "spread": "0.27 eV (29%)"}, "vibrations": "calculated", "desorption": {"log10_prefactor_per_second_at_250_C": 17.4, "log10_rate_constant_per_second": {"r²SCAN+rVV10": [7.6, 9.5, 10.7], "rev-vdW-DF2": [8.1, 9.9, 11.1], "optB88-vdW": [4.9, 7.3, 8.9], "HSE06-D3(BJ)": [5.6, 7.9, 9.4], "ωB97M-V": [7.1, 9.1, 10.4], "spread": [3.2, 2.6, 2.2]}}}, "fastest_reaction_by_r²SCAN+rVV10_at_250_C": {"equation": "OH* + PhSH → SPh* + H₂O", "sort": "condensation of its S–H with the face's O–H group", "lengths_at_its_top_Å": {"S–H, parting": 1.93, "Si–O, parting": 1.78, "H–O, forming": 1.03, "Si–S, forming": 2.59}, "barrier_eV": {"r²SCAN+rVV10": 1.83, "rev-vdW-DF2": 1.8, "optB88-vdW": 1.93, "HSE06-D3(BJ)": 1.87, "ωB97M-V": 1.96, "spread": "0.16 eV (9%)"}, "top_eV": {"r²SCAN+rVV10": 0.89, "rev-vdW-DF2": 0.91, "optB88-vdW": 0.76, "HSE06-D3(BJ)": 0.76, "ωB97M-V": 0.98, "spread": "0.22 eV (25%)"}, "reaction_energy_with_the_by_product_in_the_gas_eV": {"r²SCAN+rVV10": 0.26, "rev-vdW-DF2": 0.22, "optB88-vdW": 0.11, "HSE06-D3(BJ)": 0.05, "ωB97M-V": 0.19, "spread": "0.21 eV (81%)"}, "desorption_barrier_of_the_by_product_eV": {"r²SCAN+rVV10": 0.32, "rev-vdW-DF2": 0.23, "optB88-vdW": 0.28, "HSE06-D3(BJ)": 0.21, "ωB97M-V": 0.27, "spread": "0.11 eV (34%)"}, "vibrations": "calculated", "log10_prefactor_per_second_at_250_C": 11.1}, "log10_rate_of_the_fastest_reaction_per_site_per_second": {"r²SCAN+rVV10": [-12.6, -10.4, -9.0], "rev-vdW-DF2": [-12.8, -10.6, -9.1], "optB88-vdW": [-11.7, -9.2, -7.9], "HSE06-D3(BJ)": [-11.3, -9.2, -8.0], "ωB97M-V": [-13.7, -11.3, -9.7], "spread": [2.4, 2.1, 1.8]}, "other_reactions": [{"equation": "PhSH → SPh* + H*, by S–H scission, opening one of the face's Si–O bonds", "r²SCAN+rVV10": {"top_eV": 0.58}, "notes_on_the_results": {"doubts": ["At 250 °C its product mostly falls back."]}}]}}, "inhibitor_layers": {"SiO₂": {"no_layer": "No layer was built, since by r²SCAN+rVV10 the whole molecule leaves within a second even at 100 °C, and no reaction that was found would leave a lasting product within an hour at 1 kPa and up to 400 °C."}}, "precursor_on_a_layer_with_one_molecule_missing": {"Mo(110)": {"cell": "1.54 nm², with 112 atoms in the slab and its layer, 2×2 k-points and a cutoff of 540 eV", "doubts": ["Some of these results are doubtful; see the notes after them."], "not_searched": ["No further reaction was searched, since in the learned potential the precursor reacts freely with the face itself.", "The products of scission of its Mo–CO bond didn't keep their bonds as DFT relaxed them."], "whole_molecule": {"held_by": "bonding of its C to the face's Mo, bonding of its Mo to the face's Mo and bonding of its O to the face's Mo", "shortest_distances_Å": {"its C to the face's Mo": 2.15}, "height_of_its_Mo_above_the_undisturbed_layer's_highest_heavy_atom_Å": 0.2, "bader_charge_of_the_bound_molecule_e": -3.46, "binding_energy_eV": {"r²SCAN+rVV10": -5.26, "rev-vdW-DF2": -4.77, "optB88-vdW": -4.52, "spread": "0.74 eV (14%)"}, "vibrations": "estimated", "desorption": {"log10_prefactor_per_second_at_250_C": 19.9, "log10_rate_constant_per_second": {"r²SCAN+rVV10": [-42.2, -30.3, -22.3], "rev-vdW-DF2": [-36.3, -25.5, -18.2], "optB88-vdW": [-33.4, -23.2, -16.3], "spread": [8.8, 7.1, 6.0]}}}, "fastest_reaction_by_r²SCAN+rVV10_at_250_C": {"equation": "Mo(CO)₆ → its products* (Mo–C parted)", "doubts": ["Some of these results are doubtful; see the notes after them."], "sort": "the reaction of a pose as DFT relaxed it", "reaction_energy_eV": {"r²SCAN+rVV10": -5.58, "rev-vdW-DF2": -4.99, "optB88-vdW": -4.81, "spread": "0.77 eV (14%)"}, "vibrations": "estimated", "notes_on_the_results": {"doubts": ["No barrier was found on the path to its product, so its rate is an upper limit.", "That nothing hinders its way from the gas is the learned potential's finding alone."]}}, "log10_rate_of_the_fastest_reaction_per_site_per_second": {"r²SCAN+rVV10": [4.2, 4.2, 4.1], "rev-vdW-DF2": [4.2, 4.2, 4.1], "optB88-vdW": [4.2, 4.2, 4.1], "spread": [0.0, 0.0, 0.0]}, "notes_on_the_results": {"doubts": ["It counts as whole here, but has taken so much charge from the surface that it has all but reacted."]}}}, "run_times": {"about": "Measured hours of all the calculations that this pair draws on, most of which other records share. A card is a GPU.", "programs": ["dft", "dft", "PET-MAD-S 1.6.0", "simple-dftd3 1.7"], "r²SCAN+rVV10": {"core_hours": 834.86}, "rev-vdW-DF2": {"core_hours": 131.51}, "optB88-vdW": {"core_hours": 126.4}, "HSE06-D3(BJ)": {"core_hours": 0.18, "card_hours": 0.07}, "ωB97M-V": {"core_hours": 0.43, "card_hours": 0.13}, "searches, and other runs": {"core_hours": 281.63, "card_hours": 0.17}}}